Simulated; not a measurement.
{"formula": "Cu2CdGeSe2S2", "space_group": "C2", "property": "relaxed structure and formation energy", "method": {"name": "r²SCAN", "program": "dft", "known_error": "On compounds other than oxides and halides in our tests, it missed measured formation enthalpies by 0.06 eV per atom and volumes by 1.6% on average. Its competing phases and elements may have used any of our builds. Put on one zero, their energies agreed within 0.13 meV per atom in nine of ten, but about one magnetic run in fifty ended in another state."}, "notes": ["A learned potential took the relaxation's first steps, and DFT finished it. No distortion of lower symmetry was looked for, except any that an order of spins or orbitals brings, so the crystal may be unstable against one.", "The hull is built from a list of measured and predicted phases of these elements, in the same method. Most of those were relaxed by a learned potential and then loosely by DFT, which in a few left the potential's cell as it was.", "In our tests the cohesive energies of 22 transition metals missed by 0.4 eV per atom on average, and a compound carries its elements' errors in proportion.", "The formation energy is relative to fcc Cu, hcp Cd, diamond Ge, trigonal Se and orthorhombic S₈.", "Our list of phases has no other structure of this formula, so none was compared.", "r²SCAN puts Cu's and Ag's filled d levels too high, so such a compound's gap is typically 0.6 to 1.1 eV too narrow, and can close."], "caution": "Some of these results are doubtful; see the notes after them.", "structure": {"cell": {"a": 12.092, "b": 5.626, "c": 5.64, "beta": 117.02}, "sites": [["Cu", "4c", 0.2505, 0, 0.2798], ["Cd", "2a", 0, 0.4955, 0], ["Ge", "2b", 0, 0.015, 0.5], ["Se", "4c", 0.1381, 0.7775, 0.8663], ["S", "4c", 0.1313, 0.2344, 0.4021]], "relaxed_in": "r²SCAN", "before_relaxation": {"source": "a calculated one from the Open Quantum Materials Database", "space_group": "C2", "cell": {"a": 12.203, "b": 5.675, "c": 5.694, "beta": 116.76}, "sites": [["Cu", "4c", 0.2499, 0, 0.277], ["Cd", "2a", 0, 0.4897, 0], ["Ge", "2b", 0, 0.0155, 0.5], ["Se", "4c", 0.1377, 0.7759, 0.8676], ["S", "4c", 0.1333, 0.2353, 0.4044]]}}, "values": {"formation_energy_eV_per_atom": -0.467, "energy_above_hull_meV_per_atom": 12, "cohesive_energy_eV_per_atom": 3.43, "band_gap_eV": 0.44, "gap_is_direct": true, "least_direct_gap_eV": 0.44, "density_g_per_cm3": 5.19, "volume_Å3_per_atom": 21.37, "magnetic_order": "none", "dimensions_of_bonding": 3, "is_polar": true, "nearest_neighbours_Å": {"Cu–S": 2.27, "Ge–S": 2.27, "Ge–Se": 2.39, "Cd–S": 2.56}, "neighbours": {"Cu": "2 S at 2.27 and 2.28 Å and 2 Se at 2.44 Å [CuS₂Se₂ tetrahedron, angles 99 to 116°]", "Cd": "2 S at 2.56 Å and 2 Se at 2.65 Å [CdS₂Se₂ tetrahedron]", "Ge": "2 S at 2.27 Å and 2 Se at 2.39 Å [GeS₂Se₂ tetrahedron, angles 103 to 114°]", "Se": "1 Ge at 2.39 Å, 2 Cu at 2.44 Å and 1 Cd at 2.65 Å", "S": "1 Ge at 2.27 Å, 2 Cu at 2.27 and 2.28 Å and 1 Cd at 2.56 Å"}, "shortest_distances_of_other_pairs_Å": {"Cu–Cu": 3.76, "Cu–Ge": 3.76, "Cu–Cd": 3.8, "Cd–Ge": 3.91}, "lowest_mixture_of_other_formulas": [{"formula": "Cu5Ge2S7", "space_group": "C2", "share_of_atoms": 0.5, "formation_energy_eV_per_atom": -0.427, "structure_is_by_analogy": true}, {"formula": "CdSe", "space_group": "P6_3mc", "share_of_atoms": 0.25, "formation_energy_eV_per_atom": -0.765, "structure_is_from": "the Materials Project"}, {"formula": "Cu5Ge2Se7", "space_group": "C2", "share_of_atoms": 0.2, "formation_energy_eV_per_atom": -0.311, "structure_is_by_analogy": true}, {"formula": "GeSe2", "space_group": "P2_1/c", "share_of_atoms": 0.037, "formation_energy_eV_per_atom": -0.317, "structure_is_from": "the Materials Project"}, {"formula": "Ge", "share_of_atoms": 0.013}], "energy_above_that_mixture_meV_per_atom": 12}, "notes_on_the_results": {"notes": ["With a gap as narrow as this crystal's, r²SCAN can put the wrong valley lowest, as it does in Ge.", "Through its 2 Se and 2 S, Cu shares corners with 4 Cu (Cu–S/Se–Cu 111 to 120°), 4 Cd and 4 Ge. Through its 2 Se and 2 S, Cd shares corners with 8 Cu and 4 Ge. Through its 2 Se and 2 S, Ge shares corners with 8 Cu and 4 Cd.", "No moments survive from a start with parallel spins.", "The band gap is direct, at Γ."]}, "run_times": {"relaxation_and_ground_state": ["The learned potential PET-MAD, first guess at the structure, which DFT may not use (8 atoms): 11 s on 4 vCPUs (AMD EPYC).", "r²SCAN single point, 3 runs (8 atoms): from 19 s (60 k-points, spin-polarised) to 34 s (240 k-points) on 4 vCPUs, summing to 83 s.", "r²SCAN relaxation (8 atoms, 120 k-points, 5 steps): 10 s on 16 vCPUs (AMD EPYC).", "r²SCAN single point with band energies (8 atoms, 128 k-points, bands at 238 k-points): 20 s on 16 vCPUs (AMD EPYC).", "r²SCAN single point with band energies (8 atoms, 128 k-points, bands at 5 k-points): 18 s on 4 vCPUs (AMD EPYC).", "Together these used 15 vCPU-minutes."]}}